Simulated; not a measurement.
{"material": "amorphous Al₀.₆Ta₀.₄O₁.₉ on monolayer WSe₂", "family": "amorphous insulators on monolayer channels", "design": {"channel": "WSe2", "host": "Al", "guest": "Ta", "share": 0.4, "nitrogen": 0}, "what": "one periodic stack of amorphous Al₀.₆Ta₀.₄O₁.₉ and monolayer WSe₂, with two interfaces", "formula": "Al26Ta18W12H8O88Se24", "method": "A stack is periodic, with one perfect trigonal prismatic sheet of 12 formula units between the two faces of a film of the insulator. The film was melted and quenched alone by the learned potential PET-MAD, with every mass set to 25 u, and four hydrogens on each face, which extra anions balance (two H₂O in an oxide). Restraints kept it within 21 Å, the anions apart, and each hydrogen on an anion near its face. That potential, with D3's dispersion, laid the sheet on the film and set the stack's height. Then r²SCAN+rVV10 relaxed its atoms for up to about eight steps at Γ, and r²SCAN at one other k-point lined up the sheet and the film's middle by the potentials at their atoms. The insulator's edges are medians over 6 cells of the glass alone, which PET-MAD quenched and r²SCAN relaxed. They are from PBE0 with 1/ε∞ of exact exchange, in one snapshot of PET-MAD's zero-point and 300 K vibrations. The sheet is cut from the 2H crystal, as r²SCAN+rVV10 relaxes that. Its edges are the free sheet's in HSE06, each moved as spin–orbit coupling moves r²SCAN's. The code is our DFT code, but for the crystal, the spin–orbit shifts and the glass's ε∞, which are VASP's.", "check_against_measurements": {"summary": "This method failed its check, against 20 barriers for holes by photoemission on MoS₂ and WS₂ of one or more layers. A change of insulator was 1.31 eV off (root mean square), where 0.5 was allowed and predicting no change gives 1.28. The values were 1.0 eV off, and the worst, one each of TiO₂ and ZnO, 2.5 eV. Three changes of channel on silica were 0.95 eV off, against 0.57. Six conduction edges by internal photoemission were from 0.4 eV too low to 1.4 eV too high. These figures are from before hydrogen was tethered to the anions in the melt. The channel's gap, which the barrier for electrons subtracts, is unchecked, as are the density, the permittivity and the bonds.", "properties": {}}, "caveats": ["The barriers rest on the dipoles of the film's faces, which the potential and the assumed amount of hydrogen set, and the standard errors leave that out. The potential feels no long-range field, and nothing keeps a film unpolarised. So a stack's barriers are for the film's middle, between faces whose own can differ by 2 eV. An insulator that is grown on a sheet may meet it quite differently, and its screening of the sheet's gap isn't included.", "A stack has a gap if r²SCAN gives it over 0.3 eV at its one k-point. The others are averaged in, and the mean is unsound if they are the majority.", "By our own rule, a cell is partly crystallised if its cations' strongest Bragg peak is over half a perfect crystal's. Glassy ones have 0.15 to 0.4 of it, and some lie between.", "The hybrid's gaps of these glasses can miss those of real films by about 2 eV either way. Silica's is 9.9 eV against a measured 8.9 (Afanas'ev and Stesmans, 2000).", "The quick quench leaves defects in some films, such as molecules of water, or silicon with under four anions."], "this_stack": {"electron_barrier_ev": 0.337, "hole_barrier_ev": 4.388, "r2scan_gap_at_one_k_point_ev": 1.296}, "mean_of_all_stacks": {"electron_barrier_ev": 0.874, "hole_barrier_ev": 3.851, "percent_with_a_gap": 100.0}, "partly_crystallised": false, "strongest_bragg_peak_of_the_cations": 0.169, "closest_pair_across_without_hydrogen": {"atoms": "Se–O", "angstrom": 3.02}, "hydrogens_on_no_anion": 0, "oxygens_with_two_or_more_hydrogens": 0, "quench_ps": 13.8, "structure_from_learned_potential": {"lattice_angstrom": [[11.424, 0.0, 0.0], [-5.712, 9.894, 0.0], [0.0, 0.0, 27.305]], "sites_fractional": [["W", 0.1645, 0.6593, 0.0554], ["Se", 0.83, 0.3255, 0.9945], ["Se", 0.8312, 0.325, 0.1164], ["W", 0.3308, 0.9919, 0.0555], ["Se", 0.9971, 0.6582, 0.9945], ["Se", 0.998, 0.6593, 0.1165], ["W", 0.1647, 0.1591, 0.0551], ["Se", 0.8307, 0.8246, 0.9948], ["Se", 0.8313, 0.8262, 0.1162], ["W", 0.3313, 0.4929, 0.0557], ["Se", 0.9977, 0.159, 0.9941], ["Se", 0.997, 0.1591, 0.115], ["W", 0.4971, 0.8253, 0.0556], ["Se", 0.1654, 0.493, 0.9944], ["Se", 0.1635, 0.492, 0.1162], ["W", 0.4976, 0.325, 0.0561], ["Se", 0.1646, 0.992, 0.9945], ["Se", 0.164, 0.9928, 0.1163], ["W", 0.664, 0.6581, 0.0558], ["Se", 0.3323, 0.3266, 0.9947], ["Se", 0.3299, 0.3252, 0.1165], ["W", 0.8304, 0.992, 0.055], ["Se", 0.4983, 0.6589, 0.9949], ["Se", 0.4979, 0.6592, 0.1168], ["W", 0.6637, 0.1587, 0.0556], ["Se", 0.3313, 0.8256, 0.9944], ["Se", 0.3305, 0.8256, 0.1166], ["W", 0.8309, 0.4919, 0.0558], ["Se", 0.4974, 0.159, 0.9947], ["Se", 0.4972, 0.1581, 0.1168], ["W", 0.998, 0.8254, 0.0554], ["Se", 0.6638, 0.4905, 0.9954], ["Se", 0.6645, 0.4922, 0.117], ["W", 0.9975, 0.3262, 0.0549], ["Se", 0.6635, 0.9918, 0.9946], ["Se", 0.6646, 0.9923, 0.1163], ["O", 0.379, 0.1759, 0.7751], ["O", 0.3087, 0.5205, 0.3107], ["O", 0.0488, 0.9747, 0.7903], ["Ta", 0.6932, 0.8893, 0.5111], ["Al", 0.4136, 0.518, 0.7657], ["Al", 0.7953, 0.2725, 0.757], ["O", 0.3931, 0.6464, 0.6299], ["O", 0.9613, 0.7119, 0.7584], ["O", 0.1286, 0.1228, 0.4262], ["O", 0.5357, 0.0348, 0.3047], ["O", 0.3049, 0.7811, 0.5949], ["O", 0.223, 0.8816, 0.7908], ["Al", 0.1329, 0.2734, 0.4415], ["Ta", 0.023, 0.5575, 0.4334], ["Ta", 0.1953, 0.6884, 0.5312], ["O", 0.9593, 0.3849, 0.7701], ["O", 0.8011, 0.2202, 0.6947], ["Al", 0.2232, 0.6143, 0.6415], ["Al", 0.192, 0.3265, 0.6905], ["Ta", 0.8037, 0.2243, 0.4629], ["Ta", 0.002, 0.1371, 0.5804], ["O", 0.483, 0.584, 0.8212], ["Ta", 0.136, 0.4484, 0.3354], ["O", 0.1831, 0.2157, 0.5427], ["O", 0.6105, 0.6511, 0.6379], ["O", 0.3991, 0.1765, 0.4251], ["Ta", 0.6251, 0.9397, 0.8047], ["Al", 0.031, 0.0328, 0.6723], ["O", 0.0159, 0.5071, 0.5041], ["O", 0.5274, 0.1009, 0.5314], ["O", 0.8784, 0.7047, 0.6223], ["O", 0.0117, 0.3198, 0.2935], ["Ta", 0.6332, 0.9444, 0.3142], ["Ta", 0.7997, 0.0637, 0.67], ["Al", 0.6809, 0.1387, 0.5704], ["Al", 0.26, 0.8635, 0.6488], ["O", 0.0942, 0.7202, 0.6545], ["O", 0.955, 0.6717, 0.4339], ["O", 0.1452, 0.4701, 0.6811], ["O", 0.0339, 0.15, 0.2209], ["O", 0.4647, 0.4259, 0.3735], ["O", 0.7998, 0.0356, 0.284], ["Ta", 0.8816, 0.8413, 0.7626], ["O", 0.9699, 0.2317, 0.4607], ["O", 0.5977, 0.949, 0.5624], ["O", 0.6411, 0.6204, 0.904], ["Al", 0.3051, 0.8245, 0.7469], ["O", 0.8585, 0.4488, 0.5999], ["Ta", 0.5587, 0.332, 0.3999], ["O", 0.4241, 0.4677, 0.5662], ["O", 0.4988, 0.651, 0.7215], ["O", 0.0891, 0.5684, 0.3663], ["O", 0.312, 0.5916, 0.5316], ["O", 0.468, 0.8713, 0.7687], ["O", 0.7918, 0.7076, 0.8196], ["O", 0.427, 0.2491, 0.5788], ["O", 0.5179, 0.77, 0.4772], ["Al", 0.2541, 0.4051, 0.5386], ["Al", 0.5428, 0.3313, 0.7726], ["Al", 0.6172, 0.5676, 0.8427], ["Al", 0.4968, 0.6334, 0.5873], ["O", 0.5089, 0.4449, 0.7395], ["Ta", 0.2668, 0.1023, 0.565], ["O", 0.2663, 0.4149, 0.4717], ["O", 0.6608, 0.7514, 0.5601], ["O", 0.7729, 0.7054, 0.7113], ["O", 0.3277, 0.3673, 0.6541], ["O", 0.557, 0.5427, 0.284], ["O", 0.0319, 0.1925, 0.653], ["Al", 0.4516, 0.3805, 0.617], ["O", 0.8288, 0.1417, 0.6022], ["Al", 0.9384, 0.702, 0.6909], ["Al", 0.7725, 0.7699, 0.6142], ["Al", 0.3465, 0.6021, 0.4634], ["O", 0.227, 0.9854, 0.3493], ["O", 0.6043, 0.2829, 0.3459], ["O", 0.6101, 0.4173, 0.8261], ["Al", 0.4812, 0.7558, 0.6804], ["Al", 0.9782, 0.6335, 0.6029], ["Ta", 0.7261, 0.3604, 0.6623], ["O", 0.7031, 0.032, 0.4683], ["O", 0.8649, 0.9475, 0.6281], ["O", 0.107, 0.5573, 0.5902], ["O", 0.2367, 0.4154, 0.7524], ["O", 0.3248, 0.9943, 0.6031], ["O", 0.215, 0.6504, 0.4559], ["Al", 0.1179, 0.4809, 0.746], ["O", 0.9998, 0.6606, 0.8533], ["O", 0.6679, 0.6889, 0.3734], ["Ta", 0.0914, 0.0177, 0.3711], ["O", 0.0636, 0.7314, 0.549], ["O", 0.5885, 0.8982, 0.8721], ["O", 0.2898, 0.9553, 0.7054], ["O", 0.0502, 0.1014, 0.3232], ["O", 0.6398, 0.204, 0.621], ["O", 0.5364, 0.7624, 0.3013], ["O", 0.3368, 0.8655, 0.5092], ["Al", 0.4273, 0.9361, 0.5641], ["O", 0.6922, 0.5085, 0.4283], ["O", 0.7344, 0.8739, 0.7858], ["O", 0.4156, 0.6571, 0.3996], ["O", 0.1406, 0.3506, 0.3856], ["O", 0.3287, 0.7674, 0.6865], ["O", 0.4353, 0.9408, 0.4218], ["Ta", 0.4377, 0.0637, 0.4671], ["Al", 0.9728, 0.1525, 0.2779], ["O", 0.1755, 0.149, 0.7111], ["O", 0.021, 0.8896, 0.7006], ["Ta", 0.2187, 0.0365, 0.7523], ["O", 0.7682, 0.7965, 0.4688], ["O", 0.807, 0.2672, 0.5294], ["Al", 0.0809, 0.7133, 0.7979], ["O", 0.8787, 0.0133, 0.5331], ["O", 0.6252, 0.2186, 0.4462], ["O", 0.6492, 0.9332, 0.3805], ["Al", 0.6029, 0.5788, 0.697], ["O", 0.8655, 0.5213, 0.6876], ["O", 0.6028, 0.4259, 0.6523], ["O", 0.9373, 0.8525, 0.3821], ["O", 0.6628, 0.3068, 0.7354], ["O", 0.1778, 0.6508, 0.7664], ["O", 0.6232, 0.9207, 0.6734], ["O", 0.8769, 0.3821, 0.4204], ["O", 0.0664, 0.3282, 0.5616], ["O", 0.2762, 0.0478, 0.5023], ["Ta", 0.7936, 0.701, 0.4195], ["Al", 0.5076, 0.836, 0.418], ["Ta", 0.4902, 0.5838, 0.3411], ["O", 0.888, 0.0111, 0.7173], ["Al", 0.9623, 0.4079, 0.5611], ["O", 0.1063, 0.0448, 0.6079], ["O", 0.7153, 0.1233, 0.7937], ["H", 0.3191, 0.0055, 0.3528], ["H", 0.5823, 0.6012, 0.256], ["H", 0.561, 0.1271, 0.3159], ["H", 0.1116, 0.2308, 0.2096], ["H", 0.8533, 0.6759, 0.8306], ["H", 0.0418, 0.6951, 0.8844], ["H", 0.7323, 0.6581, 0.9153], ["H", 0.5733, 0.8119, 0.8843]]}, "structure_after_r2scan": {"lattice_angstrom": [[11.424, 0.0, 0.0], [-5.712, 9.894, 0.0], [0.0, 0.0, 27.305]], "sites_fractional": [["W", 0.1071, 0.6621, 0.0506], ["Se", 0.7733, 0.3288, 0.9896], ["Se", 0.7741, 0.3286, 0.1122], ["W", 0.2736, 0.9952, 0.0508], ["Se", 0.9391, 0.6618, 0.9897], ["Se", 0.9409, 0.6622, 0.112], ["W", 0.1064, 0.1617, 0.051], ["Se", 0.7742, 0.8311, 0.9909], ["Se", 0.7739, 0.8293, 0.1122], ["W", 0.2743, 0.4962, 0.0506], ["Se", 0.94, 0.162, 0.9896], ["Se", 0.9403, 0.1633, 0.1121], ["W", 0.4404, 0.8283, 0.0506], ["Se", 0.1074, 0.4956, 0.9894], ["Se", 0.1072, 0.4956, 0.1117], ["W", 0.44, 0.328, 0.0513], ["Se", 0.1071, 0.9955, 0.9896], ["Se", 0.1073, 0.9956, 0.1121], ["W", 0.607, 0.6619, 0.0508], ["Se", 0.2737, 0.3284, 0.99], ["Se", 0.273, 0.3289, 0.112], ["W", 0.7738, 0.9969, 0.0513], ["Se", 0.4417, 0.6622, 0.989], ["Se", 0.4406, 0.6622, 0.1119], ["W", 0.6071, 0.1621, 0.051], ["Se", 0.2739, 0.8287, 0.9893], ["Se", 0.2737, 0.8283, 0.1117], ["W", 0.7734, 0.4949, 0.0512], ["Se", 0.4406, 0.1621, 0.9898], ["Se", 0.4401, 0.1613, 0.1122], ["W", 0.9407, 0.8292, 0.051], ["Se", 0.6062, 0.4937, 0.9904], ["Se", 0.6069, 0.4954, 0.1123], ["W", 0.9404, 0.329, 0.0506], ["Se", 0.6073, 0.9959, 0.9898], ["Se", 0.6063, 0.9951, 0.1122], ["O", 0.3924, 0.178, 0.7783], ["O", 0.3253, 0.5194, 0.313], ["O", 0.0613, 0.9765, 0.7902], ["Ta", 0.7072, 0.8906, 0.5129], ["Al", 0.424, 0.5179, 0.7652], ["Al", 0.8057, 0.2648, 0.7611], ["O", 0.4085, 0.6516, 0.6303], ["O", 0.9717, 0.7115, 0.7584], ["O", 0.1448, 0.1225, 0.4283], ["O", 0.5681, 0.0386, 0.3042], ["O", 0.3168, 0.7828, 0.5955], ["O", 0.2321, 0.8803, 0.7914], ["Al", 0.1476, 0.2727, 0.4422], ["Ta", 0.0391, 0.558, 0.4318], ["Ta", 0.2086, 0.6896, 0.5313], ["O", 0.9716, 0.3803, 0.7706], ["O", 0.8094, 0.2154, 0.6978], ["Al", 0.2367, 0.6178, 0.6419], ["Al", 0.2059, 0.3274, 0.6904], ["Ta", 0.8198, 0.226, 0.4642], ["Ta", 0.017, 0.1385, 0.5814], ["O", 0.4895, 0.59, 0.82], ["Ta", 0.1492, 0.4409, 0.3343], ["O", 0.1988, 0.2181, 0.5441], ["O", 0.6199, 0.6345, 0.6366], ["O", 0.416, 0.1774, 0.4261], ["Ta", 0.6364, 0.9305, 0.8083], ["Al", 0.046, 0.033, 0.6729], ["O", 0.0322, 0.5081, 0.5037], ["O", 0.543, 0.1038, 0.5332], ["O", 0.8929, 0.7046, 0.623], ["O", 0.0358, 0.3089, 0.2913], ["Ta", 0.6594, 0.9433, 0.3163], ["Ta", 0.8138, 0.0631, 0.6713], ["Al", 0.6967, 0.142, 0.5721], ["Al", 0.2743, 0.8663, 0.6503], ["O", 0.1091, 0.7204, 0.6549], ["O", 0.9734, 0.6743, 0.4323], ["O", 0.1583, 0.4726, 0.681], ["O", 0.0395, 0.116, 0.2197], ["O", 0.4808, 0.428, 0.3767], ["O", 0.8321, 0.0289, 0.292], ["Ta", 0.8944, 0.8427, 0.7623], ["O", 0.9854, 0.2324, 0.4623], ["O", 0.6125, 0.9521, 0.5637], ["O", 0.6519, 0.6635, 0.8999], ["Al", 0.3175, 0.8243, 0.7492], ["O", 0.8737, 0.4486, 0.6008], ["Ta", 0.5771, 0.3359, 0.402], ["O", 0.4375, 0.4698, 0.5659], ["O", 0.5104, 0.6475, 0.7202], ["O", 0.0997, 0.5604, 0.3649], ["O", 0.3225, 0.592, 0.5319], ["O", 0.4765, 0.8659, 0.7731], ["O", 0.8058, 0.7146, 0.8199], ["O", 0.4449, 0.2544, 0.58], ["O", 0.5315, 0.7721, 0.479], ["Al", 0.2677, 0.4064, 0.5393], ["Al", 0.5568, 0.3354, 0.7769], ["Al", 0.6251, 0.5801, 0.8436], ["Al", 0.5099, 0.6343, 0.588], ["O", 0.5215, 0.4443, 0.7413], ["Ta", 0.2847, 0.1075, 0.5664], ["O", 0.2798, 0.4158, 0.4722], ["O", 0.6745, 0.7571, 0.5635], ["O", 0.7862, 0.7073, 0.7093], ["O", 0.3409, 0.3691, 0.6533], ["O", 0.5727, 0.5373, 0.2865], ["O", 0.0457, 0.1932, 0.654], ["Al", 0.4704, 0.3875, 0.6179], ["O", 0.8437, 0.1426, 0.6041], ["Al", 0.9518, 0.7026, 0.6909], ["Al", 0.784, 0.7672, 0.6173], ["Al", 0.3598, 0.6027, 0.4638], ["O", 0.2327, 0.9541, 0.3603], ["O", 0.6294, 0.2944, 0.3481], ["O", 0.6178, 0.4274, 0.8299], ["Al", 0.4926, 0.7571, 0.6819], ["Al", 0.9917, 0.6328, 0.6035], ["Ta", 0.7398, 0.3575, 0.6662], ["O", 0.7164, 0.0335, 0.4704], ["O", 0.8793, 0.9465, 0.6296], ["O", 0.1213, 0.559, 0.5903], ["O", 0.2479, 0.4139, 0.7519], ["O", 0.3406, 0.9977, 0.6048], ["O", 0.2302, 0.6543, 0.4554], ["Al", 0.1289, 0.4799, 0.7461], ["O", 0.0037, 0.6606, 0.8526], ["O", 0.6831, 0.6872, 0.3759], ["Ta", 0.1112, 0.0143, 0.3744], ["O", 0.0755, 0.7303, 0.549], ["O", 0.6224, 0.8812, 0.8741], ["O", 0.3057, 0.9584, 0.707], ["O", 0.0918, 0.1027, 0.3224], ["O", 0.6555, 0.2057, 0.6231], ["O", 0.5566, 0.7612, 0.304], ["O", 0.352, 0.8684, 0.5098], ["Al", 0.4413, 0.9382, 0.565], ["O", 0.709, 0.5102, 0.4314], ["O", 0.7399, 0.8674, 0.7809], ["O", 0.4319, 0.6588, 0.401], ["O", 0.152, 0.3469, 0.3861], ["O", 0.3427, 0.7703, 0.6879], ["O", 0.4505, 0.9425, 0.4222], ["Ta", 0.4551, 0.066, 0.4684], ["Al", 0.0022, 0.1417, 0.2775], ["O", 0.1916, 0.1496, 0.711], ["O", 0.0356, 0.8896, 0.7008], ["Ta", 0.2337, 0.0387, 0.7539], ["O", 0.7798, 0.7944, 0.4723], ["O", 0.8225, 0.2683, 0.5307], ["Al", 0.0899, 0.7117, 0.7986], ["O", 0.8936, 0.0157, 0.5343], ["O", 0.6412, 0.2208, 0.4485], ["O", 0.6666, 0.9341, 0.3831], ["Al", 0.6155, 0.5753, 0.698], ["O", 0.8795, 0.5213, 0.6884], ["O", 0.6141, 0.4192, 0.6564], ["O", 0.9471, 0.859, 0.3852], ["O", 0.6774, 0.3076, 0.7404], ["O", 0.187, 0.6495, 0.7666], ["O", 0.6379, 0.9184, 0.6741], ["O", 0.8907, 0.3821, 0.4212], ["O", 0.0806, 0.3291, 0.5624], ["O", 0.2943, 0.0529, 0.5037], ["Ta", 0.809, 0.703, 0.4219], ["Al", 0.523, 0.837, 0.4194], ["Ta", 0.5066, 0.5836, 0.3419], ["O", 0.906, 0.0137, 0.718], ["Al", 0.9772, 0.4097, 0.5612], ["O", 0.1215, 0.0474, 0.6085], ["O", 0.7276, 0.1163, 0.7978], ["H", 0.3129, 0.9582, 0.3742], ["H", 0.5968, 0.5772, 0.2545], ["H", 0.5899, 0.1305, 0.3135], ["H", 0.1273, 0.1599, 0.2049], ["H", 0.8641, 0.6802, 0.8325], ["H", 0.0331, 0.656, 0.8849], ["H", 0.7456, 0.7095, 0.9095], ["H", 0.63, 0.8034, 0.8869]]}, "definitions": "The barrier for holes is the channel's valence edge less the insulator's, and that for electrons is the insulator's conduction edge less the channel's. By our own rule, the glass's valence edge passes over one filled level for every 20 anions, which in oxides usually puts it 0.2 to 0.7 eV under the highest, and with nitrogen can put it further. Its conduction edge passes over up to as many empty levels that are spread over fewer than ten atoms.", "run_times": ["r²SCAN and HSE06 on the channel in our DFT code, 2 runs (3 to 12 atoms): 24 to 45 s each on 16 vCPUs (AMD EPYC, Intel Xeon).", "melt, quench and vibrations of the glass with PET-MAD, 6 runs (110 atoms): 2,132 to 2,252 s each on 4 vCPUs (AMD EPYC).", "r²SCAN relaxation of the glass in our DFT code, 6 runs (110 atoms): 205 to 323 s each on 16 vCPUs (AMD EPYC, Intel Xeon).", "levels of the glass in our DFT code, once with HSE06 and twice with dielectric-dependent PBE0, 6 runs (110 atoms): 183 to 778 s each on 16 vCPUs (AMD EPYC, Intel Xeon).", "melt and quench of the film with PET-MAD, 16 runs (140 atoms): 968 to 2,696 s each on 4 vCPUs (AMD EPYC, Intel Xeon).", "relaxation of the sheet on the film with PET-MAD and D3, 16 runs (176 atoms): 265 to 704 s each on 4 vCPUs (AMD EPYC, Intel Xeon).", "r²SCAN+rVV10 relaxation of the stack in our DFT code, 16 runs (176 atoms): 73 to 151 s each on 16 vCPUs (AMD EPYC, Intel Xeon)."]}